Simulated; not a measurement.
{"formula": "CuAuF5", "space_group": "P-1", "property": "lattice thermal conductivity", "of": {"temperature_K": 600}, "method": {"name": "the phonons' Boltzmann equation with three-phonon, four-phonon and isotope scattering but none by spins, and wave-like tunnelling between branches, on forces from r²SCAN", "program": "The DFT code, phono3py 4.13 and FourPhonon 1.3, with our own scripts for the force constants", "known_error": "In our tests near 300 K, some in PBEsol, crystals that were too anharmonic for this method or had imaginary modes came out at 0.3 to 4 times the measured value."}, "notes": ["The forces are those of the antiferromagnetic state that was calculated, at 0 K. Heat that the spins carry is left out, and so is their scattering of phonons. That scattering would lower the lattice's part, above all where the spins are disordered. In our test at 300 K, MnF₂, MnO and MnTe, and NiO and Fe₂O₃ with a U, came out at 0.7 to 1.4 times their measured conductivities, but Cr₂O₃ at 3.4 times.", "An element's sites are numbered in the order in which the structure lists them.", "Wavevectors q are in the reciprocal axes of the conventional cell.", "The values leave out spin–orbit coupling.", "The remaining notes are on the crystal's structure and ground state.", "r²SCAN can choose the wrong magnetic order, or give one to a crystal that really has none."], "caution": "Some of these results are doubtful; see the notes after them.", "values": {"conductivity_W_per_m_K": null}, "structure": {"cell": {"a": 3.718, "b": 4.991, "c": 5.494, "alpha": 89.95, "beta": 83.06, "gamma": 71.27}, "sites": [["Cu", "1a", 0, 0, 0], ["Au", "1g", 0, 0.5, 0.5], ["F", "1d", 0.5, 0, 0], ["F", "2i", 0.1414, 0.6356, 0.1831], ["F", "2i", 0.1768, 0.7737, 0.6598]], "relaxed_in": "r²SCAN", "starting_structure": "a measured one from the Crystallography Open Database"}, "ground_state": {"method": "r²SCAN", "program": "dft", "energy_above_hull_meV_per_atom": 0, "magnetic_order": "antiferromagnetic"}, "notes_on_the_results": {"notes": ["The conductivity isn't settled, since at 600 K the calculated widths of its phonons are on average 17.8% of their frequencies, counting none as over 100%, and we trust this perturbation theory only up to 8%. The fitted force constants give no imaginary phonon.", "The solution itself came to 1.15 W/(m K), as a mean over directions. That and the figures below may be far off, and count as no values. In our tests, crystals that were too anharmonic mostly came out at 0.4 to 0.9 times their measured conductivities, but CuI at 4 times. The force constants were fitted to the forces in 100 randomly displaced supercells, with Born charges found by perturbation theory with PBEsol+U, on the crystal as relaxed in that, with a U of 7 eV on Cu.", "By direction, the solution came to 1.29 W/(m K) along a, 1.15 along b and 1.27 along c, and its principal values are 0.70, 1.31 and 1.45. The lowest lies 33° from the normal to a and c.", "The heat capacity is 2.89 MJ/(m³ K). In displacements as large as classical thermal motion's, the cubic forces are 30% of the harmonic ones. The strongest bonds set that figure, which says little of a loosely held atom. Over all the modes, most of which carry little heat, the phonons' widths are on average 17.8% of their frequencies. Four-phonon collisions make 29% of the scattering of those that carry the heat.", "Half of the heat is carried by phonons below 57 cm⁻¹, and nine tenths below 274, in a spectrum that reaches 641 and whose widest gap runs from 346 to 504. Half is carried by free paths of over 1.1 nm, in modes that hold 5.2% of the heat capacity. Half is carried by phonons that are faster than 1.8 km/s, and half by those that live longer than 0.75 ps. These medians follow whichever modes still carry the heat, so more scattering can raise them. Those figures are of the mean over directions. In the worst one, half of the heat is carried by modes that hold 2.3% of the heat capacity, and the carriers' velocities have a median component that way of 1.1 km/s, and their lifetimes a median of 0.91 ps. In the best, those are 2.6%, 1.6 km/s and 0.83 ps.", "By frequency, in steps of 100 cm⁻¹ from zero, the shares of the heat are 66, 18, 9, 2, 0 and 5%, with 1% above 600. By branch, counted from the lowest at each wavevector, the first 6 carry 17, 21, 22, 6, 4 and 4%, and the other 15 together 27%.", "These are the 8 modes with the largest shares of the heat on this mesh of 1,485 wavevectors, each with its number of equivalent wavevectors, its frequency, speed and lifetime, and their joint share: branch 3 at q = (0, 0, 1/9), ×2, 24 cm⁻¹, 3.5 km/s, 7.8 ps, 1.8%; branch 3 at q = (0, 1/11, 0), ×2, 17 cm⁻¹, 2.8 km/s, 12 ps, 1.6%; branch 3 at q = (1/15, 1/11, 0), ×2, 31 cm⁻¹, 3.9 km/s, 4.4 ps, 1.1%; branch 3 at q = (1/15, 0, 0), ×2, 29 cm⁻¹, 4.0 km/s, 4.1 ps, 1.1%; branch 2 at q = (1/15, 1/11, 0), ×2, 16 cm⁻¹, 2.2 km/s, 12 ps, 1.0%; branch 3 at q = (1/15, 0, 1/9), ×2, 32 cm⁻¹, 3.7 km/s, 3.3 ps, 0.7%; branch 2 at q = (0, 1/11, 0), ×2, 11 cm⁻¹, 1.7 km/s, 13 ps, 0.6%; branch 2 at q = (1/15, 0, 0), ×2, 10 cm⁻¹, 1.6 km/s, 16 ps, 0.6%. The modes nearest Γ also stand for the longer waves that the mesh misses, so their shares, and those of the lowest frequencies, depend on the mesh. The four-phonon rates are sampled at random, so the lifetime and share of a mode that is scattered mostly that way can be far off.", "It would be 27% higher without four-phonon scattering, the same with one isotope of each element, and 1% lower by relaxation times, which treat every collision as resisting the flow. Tunnelling between modes gives 45% of it, or 0.52 W/(m K), which is left out of the shares of the heat above. Our own correction for the longest sound waves, which phono3py's mesh samples poorly, gives 4% of the conductivity. In grains of 100 nm, whose walls scatter every phonon, it is 1.12 W/(m K), or 97% as much. Of the heat in those grains, tunnelling aside, half is carried below 60 cm⁻¹ and nine tenths below 281, and the lowest three branches carry 58%. With the bulk crystal's tunnelling, the conductivity within such a grain is 1.25 W/(m K) along a, 1.12 along b and 1.24 along c. Tunnelling isn't calculated again for the mean values without four-phonon scattering, with one isotope of each element and in grains, but is held at 0.52 W/(m K).", "By the fitted force constants, the lowest optical mode at Γ is 109 cm⁻¹, moving the atoms mostly along a, with 54% of its kinetic energy on Cu, 29% on Au and 17% on F (16% on F1); and the lowest mode of the waves that double the cell, at q = (1/2, 1/2, 1/2), is 11 cm⁻¹, with 100% of its kinetic energy on F (48% on F2 and 30% on F1). Under 40 cm⁻¹ the fit can be off by tens of cm⁻¹, and can hide a weak instability.", "At 600 K its phonons are strongly damped. Heat then also shifts their frequencies, which is left out, and can change the value by a third or more.", "Its harmonic spectrum, by frozen waves, leaves it unsettled whether any mode is imaginary. The lowest came out at 10i cm⁻¹ at q = (1/2, 1/2, 1/2).", "The remaining notes are on the crystal's structure and ground state.", "Without a U, the gap in r²SCAN of a compound with moments on an open d shell can be several times too narrow."]}, "run_times": {"this_property": ["Drawing of randomly displaced supercells: 2 s on 4 vCPUs (Intel Xeon).", "r²SCAN single point, 104 runs (spin-polarised): from 17 s (42 atoms, 12 k-points) to 1.8 min (70 atoms, 9 k-points) on 16 vCPUs, summing to 58 min.", "PBEsol+U single point, 4 runs (14 atoms, spin-polarised): from 7 s (36 k-points, light settings) to 18 s (48 k-points) on 4 vCPUs (AMD EPYC), summing to 48 s.", "PBEsol+U single point (14 atoms, 210 k-points, spin-polarised): 14 s on 16 vCPUs (AMD EPYC).", "PBEsol+U search for the lowest filling of the orbitals, 2 runs (14 atoms, spin-polarised, light settings): 6 s (12 k-points) and 13 s (18 k-points) on 4 vCPUs (AMD EPYC).", "PBEsol+U relaxation (14 atoms, 48 k-points, spin-polarised, 7 steps): 17 s on 16 vCPUs (AMD EPYC).", "PBEsol+U single point with band energies, 2 runs (14 atoms, 210 k-points, spin-polarised): 19 s (bands at 16 k-points) and 24 s (bands at 149 k-points) on 16 vCPUs.", "PBEsol+U DFPT permittivity and Born charges with their ground state (14 atoms, 80 k-points, 96-point k-mesh for the field's response in a reduced basis, spin-polarised): 2.4 min on 16 vCPUs (AMD EPYC).", "phono3py and FourPhonon, phonon Boltzmann transport with three-phonon scattering and randomly sampled four-phonon processes, after a fit of force constants to given forces (7 atoms, 1,485 three-phonon q-points): 8.0 min on 16 vCPUs (AMD EPYC).", "Together these used 19 vCPU-hours."]}}